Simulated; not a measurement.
{"formula": "Ti2CAs", "space_group": "P6_3/mmc", "property": "optical response and colour of a metal", "method": {"name": "r²SCAN", "program": "dft", "known_error": "In our tests on 21 metals, its reflectance near 633 nm missed the measured one by 4 percentage points in the median, but by 19 to 28 in copper, TiN and AuAl₂, and in an earlier test by 38 in VN."}, "notes": ["The spectrum is that of independent particles, without local fields or spin–orbit coupling. The free electrons' damping isn't calculated, but taken as 0.1 eV. The transitions between bands are smeared by 0.1 eV, and their lifetimes, which would smooth peaks and dips, are left out.", "A reflectance is a flat surface's at normal incidence, and the colour is that of its mirror reflection in daylight. They and ε are means over polarisations. The film is free-standing and has that mean ε, and the sunlight is AM1.5G. The sphere is far smaller than the wavelength, and a value for a range is a mean over photon energy. The dip is the lowest clear local minimum from 390 to 750 nm, and its place is only rough.", "The lowest plasmon is taken as the first energy at which ε₁ rises through zero with an ε₂ under 2, or under 5 if that zero is sharp. The strongest peak of energy loss can lie far higher. Over 8 eV ε₁ often grazes zero, so the plasmon can be many eV wide, and another zero could have counted. Its energy hasn't been tested against measurement."], "values": {"unscreened_plasma_energy_of_free_electrons_eV": 4.11, "least_unscreened_plasma_energy_over_polarisations_eV": 3.78, "polarisation_of_plasmon_and_onset": "along c", "lowest_plasmon_eV": 20.04, "interband_onset_eV": null, "reflectance_percent": {"450 nm": 44, "550 nm": 45, "633 nm": 47, "650 nm": 48}, "permittivity_at_633_nm": {"ε1": 3.8, "ε2": 17}, "dip_in_reflectance": {"wavelength_nm": 500, "reflectance_percent": 42}, "interband_ε2": {"0.5 eV": 46, "0.75 eV": 26, "1 eV": 21, "1.25 eV": 23, "1.5 eV": 22, "2 eV": 17, "3 eV": 17, "5 eV": 12}, "colour_CIELAB": {"L*": 73, "a*": 3, "b*": 1, "C*": 3}, "sunlight_absorbed_by_an_opaque_piece_percent": 48, "daylight_through_a_10_nm_film_percent": 29, "width_of_hyperbolic_range_eV": 0.0, "absorption_of_a_small_sphere_in_water_um2_per_um3": {"400 to 700 nm": 13, "700 to 1350 nm": 6.0}, "mean_interband_ε2_from_800_to_2500_nm": 25}, "structure": {"cell": {"a": 3.204, "c": 11.931}, "sites": [["Ti", "4f", "1/3", "2/3", 0.5951], ["C", "2a", 0, 0, 0], ["As", "2c", "1/3", "2/3", 0.25]], "relaxed_in": "r²SCAN", "starting_structure": "a calculated one, made by putting other elements into a structure from the Materials Project or the Crystallography Open Database and relaxing it with the learned potential PET-OMat"}, "ground_state": {"method": "r²SCAN", "program": "dft", "energy_above_hull_meV_per_atom": 14, "magnetic_order": "none"}, "notes_on_the_results": {"notes": ["The free electrons' plasma energy is 4.11 eV (3.8 across c and 4.7 along c). The plasmon is given for light polarised along c, where the crystal conducts best. That polarisation's ε₁ first rises through zero at 0.97 eV, but with an ε₂ of 15 that is too damped to count as a plasmon. The lowest zero that is sharp, or has little loss, is the plasmon at 20.04 eV.", "Up to 8 eV, the mean ε₂ of the transitions between bands has a local peak of 18 at 3.1 eV. For light polarised along c, the ε₂ of the transitions between bands is already over 1 at 0.3 eV, the lowest energy that is looked at, so no onset is given. A clear window, in which it stays under 1 just above the plasmon, is looked for only where the plasmon lies under 5 eV.", "At 633 nm, depending on the polarisation, it reflects 46% across c and 51% along c, a contrast of 5 points.", "The absorption of a small sphere of it in water has no strong, clear peak between 0.5 and 5 eV, but rises to 44 μm² per μm³ by 5 eV. The sphere's plasmon needs ε₁ near −3.5 and a small ε₂.", "From 4.58 eV to 5.09 eV, ε₁ is negative for one polarisation and positive for another, and that is the widest of several such stretches. But to count as hyperbolic it has to be larger in size than ε₂ in both, and no such range is 0.05 eV wide. Within that stretch it comes nearest at 4.92 eV, where ε is −1.9 + 11i across c and 2.6 + 15i along c."]}, "run_times": {"this_property": ["r²SCAN single point with independent-particle optics (8 atoms, 784 k-points, 98 bands, k·p interpolation between the k-points): 59 s on 4 vCPUs (AMD EPYC)."]}}